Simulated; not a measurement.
{"formula": "TbRu2Si2", "space_group": "I4/mmm", "property": "Bader charges", "method": {"name": "r²SCAN, with Bader's analysis of the density", "program": "our DFT code", "known_error": "In our tests on ten compounds of lanthanides with 4f in the core, our DFT code's charge on the lanthanide was 0.03 to 0.08 e higher than VASP's, and no other element's differed by more."}, "notes": ["A Bader charge is not an oxidation state: in a salt it's usually smaller, and in an alloy it also counts how the atoms share the space.", "Our own script averages the atoms' charges, and gives any maximum of the density on a bond between two like atoms of a non-metal or metalloid to those atoms.", "Electrons between the atoms, as in an electride, count as an atom's unless the density has a maximum there.", "The remaining notes are on the crystal's structure and ground state.", "Tb is calculated as trivalent, with its 4f electrons held in the core, so their moment and levels are left out. Its PAW file is pslibrary's, regenerated with an added f projector that was set by agreement with VASP."], "structure": {"cell": {"a": 4.167, "c": 9.544}, "sites": [["Tb", "2a", 0, 0, 0], ["Ru", "4d", 0, 0.5, 0.25], ["Si", "4e", 0, 0, 0.367]], "relaxed_in": "r²SCAN", "starting_structure": "a measured one from the Crystallography Open Database"}, "values": {"mean_charges_e": {"Tb": 1.7, "Ru": -1.11, "Si": 0.27}, "mean_basin_volumes_Å3": {"Tb": 16.2, "Ru": 19.3, "Si": 14.0}}, "ground_state": {"method": "r²SCAN", "program": "our DFT code", "energy_above_hull_meV_per_atom": 0, "magnetic_order_without_4f_moments": "none"}, "run_times": {"this_property": ["Our DFT code, r²SCAN single point with Bader charges (5 atoms, 1,152 k-points): 16 s on 4 vCPUs (AMD EPYC)."]}}